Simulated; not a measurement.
{"formula": "WRh2Pt4", "space_group": "C2/m", "property": "optical response and colour of a metal", "method": {"name": "r²SCAN", "program": "dft", "known_error": "In our tests on 21 metals, its reflectance near 633 nm missed the measured one by 4 percentage points in the median, but by 19 to 28 in copper, TiN and AuAl₂, and in an earlier test by 38 in VN."}, "notes": ["The spectrum is that of independent particles, without local fields or spin–orbit coupling. The free electrons' damping isn't calculated, but taken as 0.1 eV. The transitions between bands are smeared by 0.1 eV, and their lifetimes, which would smooth peaks and dips, are left out.", "A reflectance is a flat surface's at normal incidence, and the colour is that of its mirror reflection in daylight. They and ε are means over polarisations. The film is free-standing and has that mean ε, and the sunlight is AM1.5G. The sphere is far smaller than the wavelength, and a value for a range is a mean over photon energy.", "The lowest plasmon is taken as the first energy at which ε₁ rises through zero with an ε₂ under 2, or under 5 if that zero is sharp."], "values": {"unscreened_plasma_energy_of_free_electrons_eV": 4.23, "least_unscreened_plasma_energy_over_polarisations_eV": 3.84, "polarisation_of_plasmon_and_onset": "in the direction in which the crystal conducts best", "lowest_plasmon_eV": null, "interband_onset_eV": null, "reflectance_percent": {"450 nm": 70, "550 nm": 70, "633 nm": 69, "650 nm": 69}, "permittivity_at_633_nm": {"ε1": -10, "ε2": 43}, "interband_ε2": {"0.5 eV": 145, "0.75 eV": 100, "1 eV": 83, "1.25 eV": 67, "1.5 eV": 49, "2 eV": 42, "3 eV": 21, "5 eV": 6.5}, "plasmonic_quality_−ε1/ε2_at_633_nm": 0.24, "colour_CIELAB": {"L*": 87, "a*": 0, "b*": 0, "C*": 0}, "sunlight_absorbed_by_an_opaque_piece_percent": 28, "daylight_through_a_10_nm_film_percent": 9, "width_of_hyperbolic_range_eV": 0.0, "absorption_of_a_small_sphere_in_water_um2_per_um3": {"400 to 700 nm": 7.7, "700 to 1350 nm": 2.4}, "mean_interband_ε2_from_800_to_2500_nm": 84}, "structure": {"cell": {"a": 8.72, "b": 3.875, "c": 6.212, "beta": 98.67}, "sites": [["W", "2a", 0, 0, 0], ["Rh", "4i", 0.2883, 0, 0.8711], ["Pt", "4i", 0.1479, 0, 0.4186], ["Pt", "4i", 0.434, 0, 0.281]], "relaxed_in": "r²SCAN", "starting_structure": "a calculated one from the Alexandria database"}, "ground_state": {"method": "r²SCAN", "program": "dft", "energy_above_hull_meV_per_atom": 25, "magnetic_order": "none"}, "notes_on_the_results": {"notes": ["The free electrons' plasma energy is 4.23 eV (4.6 at 8° from a, 4.2 along b and 3.8 nearly perpendicular to the ab plane). The plasmon is given for light polarised in the direction in which the crystal conducts best. That polarisation's ε₁ first rises through zero at 8.38 eV, but with an ε₂ of 3.5 that is too damped to count as a plasmon. With such a loss a zero counts only if its width is under a fifth of its energy, and this one's width is more than that energy. That polarisation has no plasmon up to 24 eV.", "For light polarised in the direction in which the crystal conducts best, the ε₂ of the transitions between bands is already over 1 at 0.3 eV, the lowest energy that is looked at, so no onset is given.", "The absorption of a small sphere of it in water has no strong, clear peak between 0.5 and 5 eV, but rises to 73 μm² per μm³ by 5 eV. The sphere's plasmon needs ε₁ near −3.5 and a small ε₂."]}, "run_times": {"this_property": ["r²SCAN single point with independent-particle optics (7 atoms, 576 k-points, 130 bands, k·p interpolation between the k-points): 2.4 min on 4 vCPUs (AMD EPYC)."]}}